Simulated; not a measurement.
{"formula": "CaAcPuO6", "space_group": "P-31c", "property": "magnetic ground state among collinear orders", "method": {"name": "r²SCAN", "program": "dft", "known_error": "On compounds of Ce, Yb and the actinides in our tests, it told rightly whether a magnet has a net moment or is an antiferromagnet in 29 of 41, and gave moments to 30 of 43 that have no magnetic order."}, "notes": ["The moments are spins alone, and a site's is that within a sphere whose radius is about 0.4 of its atom's shortest bond.", "The values with spin–orbit coupling rest on a further run, with no atom moved and the spins started along c. All the others leave it out. A small change in an actinide's spin doesn't show that the coupling matters little.", "A partly filled 5f shell has several states in r²SCAN, and a calculation can end in one that is up to 0.1 eV per atom above the lowest, with another gap and another ranking of the magnetic orders.", "The moments on plutonium are the spins alone, without the orbital moment, which opposes the spin and is usually as large or larger. The real moments on plutonium, and their order, may be quite different, or they may vanish.", "r²SCAN puts the filled 5f levels of plutonium too high and the empty ones too low, so the real gap may be much wider than r²SCAN's, as it was by 1.5 to 2 eV in our tests of three dioxides.", "With spin–orbit coupling a gap in r²SCAN is usually too narrow, so it needn't be nearer the real one than the gap without."], "caution": "Some of these results are doubtful; see the notes after them.", "values": {"magnetic_order": "antiferromagnetic", "kind_of_order_is_decided_in_this_method": false, "net_moment_μB_per_formula_unit": 0.0, "site_moments_μB": {"Pu": [1.17, -1.17], "O": [0.06, -0.06]}, "with_spin_orbit": {"sizes_of_spin_moments_μB": {"Pu": 1.07}}, "without_it_on_the_same_k_points": {"sizes_of_spin_moments_μB": {"Pu": 1.17}}, "list_of_orders": [{"order": "the ground state's order (spins opposed in none of the Pu–Pu pairs at 5.78 Å and all at 6.09 Å)", "energy_meV_per_magnetic_atom": -0.4}, {"order": "spins opposed in 2/3 of the Pu–Pu pairs at 5.78 Å and 1/3 at 6.09 Å", "energy_meV_per_magnetic_atom": -0.3}, {"order": "spins opposed in none of the Pu–Pu pairs at 5.78 Å and half at 6.09 Å", "energy_meV_per_magnetic_atom": -0.2}, {"order": "parallel spins", "energy_meV_per_magnetic_atom": 0}]}, "structure": {"cell": {"a": 5.776, "c": 10.197}, "sites": [["Ca", "2c", "1/3", "2/3", 0.25], ["Ac", "2b", 0, 0, 0], ["Pu", "2d", "2/3", "1/3", 0.25], ["O", "12i", 0.0419, 0.3813, 0.6413]], "relaxed_in": "r²SCAN", "starting_structure": "a calculated one from the Alexandria database"}, "ground_state": {"method": "r²SCAN", "program": "dft", "energy_above_hull_meV_per_atom": 2}, "notes_on_the_results": {"notes": ["By their coarse meshes of k-points, the list's energies can be several meV off.", "The lowest orders that were compared lie within 1 meV per magnetic atom of each other, so in this method the crystal would order only below about 10 K, if at all, unless other pairs of spins couple more strongly.", "The magnetic order is undecided, since the lowest states are too close to rank with confidence. One of them has a net moment of 1.0 μB per formula unit, and the values are for another. Spins are parallel out to 5.78 Å, and opposed in all of the Pu–Pu pairs at 6.09 Å and in all at 8.40 Å. The spins form alternating (001) layers, 5.1 Å apart.", "This is the lowest state found from seven collinear starts. The list's distances and energies, per Pu, are from rougher runs with fewer k-points, on the structure relaxed from parallel spins. With the full k-points, and relaxed only where that promised a gain, this state lies 0.4 meV per Pu below parallel spins. Relaxing this order promised next to no gain, so its structure is the one to which the parallel start relaxed. The gap depends on the order: in r²SCAN and on the same k-points, another state, with a net moment of 1.0 μB per formula unit, has a gap that is 0.06 eV narrower. The list leaves out further states, from 0.0 up."]}}